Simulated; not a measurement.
{"layers_of": "CH3C", "formula": "C2H3", "series": "Only the coverage changes.", "face": "C54-TiSi₂(111)", "about": "Part of a network of reactions for the thermal atomic layer deposition of TiSi2 on itself. The slab was cut from the crystal at rev-vdW-DF2's lattice (a = 4.805, b = 8.267, c = 8.541 Å), and is 6.9 Å thick, with its lowest 42% of atoms held and Si outermost. In rev-vdW-DF2 it had the lowest surface energy of 26 endings of 9 low-index faces that aren't polar, each in its smallest cell, at chemical potentials midway between those of the film's equilibria with its two neighbouring solids. In rev-vdW-DF2's tests of this slab with Cl, CO and an adatom, a finer k-mesh than the energies' moved an energy of adsorption by up to 0.01 eV (1.1%), a wider cell (where the site was the same) by 0.006 eV (0.5%), and more held layers by 0.04 eV (3.5%), where the percentages are of those energies' mean size. The film is taken to be this form of the crystal, though it may grow in another, or be amorphous.", "method": "Plane-wave PAW DFT in our DFT code. rev-vdW-DF2 made the structures and vibrations, from starts that learned potentials proposed, and r²SCAN+rVV10, optB88-vdW and RPBE are single points on those structures. optB88-vdW is close kin to rev-vdW-DF2, so their agreement shows little. RPBE has no dispersion, so it binds large fragments too weakly, to the slab and to each other. A star marks what is adsorbed. Energies are electronic, with no zero-point energy unless they say so. PET-MAD ran with D3 dispersion. The slab is Ti24Si48, with its lowest 30 atoms held, in a cell of 1.36 nm² by 22.5 Å, with a dipole correction. Its k-mesh is 2×2 shifted for structures and 3×3 for energies, which are extrapolated from a Gaussian smearing of 0.2 eV. Each energy had a search for lower electronic states. rev-vdW-DF2's also tested for a magnet, and the other methods have spin only where it found one. Each layer is the lowest that was found with every copy whole and touching the slab, and with no atom of the slab over about 1.8 Å from its site. It has to repeat with the cell, so an order that doesn't fit is missed. Copies may not come within bonding distance, of about 1.25 single bonds, except by metal, Si or B atoms, or as bare P. Nothing here tests a layer against breaking up, or against a compound of the film.", "known_errors": ["Against 9 binding energies of H, O and small molecules on Ru, Rh and Ir, derived from measurements, the mean absolute error was 0.33 eV (29% of the mean size) in rev-vdW-DF2, 0.49 (43%) in r²SCAN+rVV10, 0.33 (29%) in optB88-vdW and 0.29 (25%) in RPBE. In rev-vdW-DF2, all of them were too strong. RPBE's error is mostly that of NH₃ and two alkanes, which it binds too weakly or not at all. In rev-vdW-DF2, 7 differences between them of over 0.2 eV (0.61 on average) were 25% off, and 100% had the right sign. So rev-vdW-DF2 missed our pass mark (0.2 eV and 25%, with differences under 50% off and 85% right in sign). Trends between faces are barely tested. No measured case had a halogen, a precursor or a large ligand, or was on Mo or a compound.", "Against the 7 densest layers seen in vacuum on Ru and Rh, the mean absolute error was 0.10 of a layer (17% of the mean size) in rev-vdW-DF2, 0.14 (23%) in r²SCAN+rVV10, 0.10 (17%) in optB88-vdW and 0.08 (14%) in RPBE. Ours end where one more molecule binds by under 30 kT, partly at assumed temperatures, and Cl's and Br's were 56% and 31% too dense in rev-vdW-DF2, though slow sticking may limit the measured ones. Against 2 measured falls of binding with coverage on Ru, the mean absolute error was 0.18 eV (41% of the mean size) in rev-vdW-DF2, 0.15 (34%) in r²SCAN+rVV10, 0.18 (40%) in optB88-vdW and 0.07 (16%) in RPBE. So rev-vdW-DF2 met our pass mark (20% in the layers, and 0.2 eV and 50% in the falls). No measured case was of a large ligand, or on Mo or a compound.", "For 42 random fragments and faces, a search twice as long from another seed differed by 0.010 eV a copy on average over 216 counts (4% of their mean change with coverage), and 0.24 at worst, where no atom of the slab had moved by over 0.8 Å. Where one had, it was 0.037 eV a copy on average over 69 counts (11% of their mean change with coverage), and 0.23 at worst.", "In 54 random cases with no spin in the narrower cells, VASP's r²SCAN+rVV10 gave the changes in a copy's mean energy with coverage within 0.011 eV of this program's on average (2.4% of their mean size), and 0.05 eV at worst."], "search": "At each count the learned potential PET-MAD began 80 to 96 relaxations, of ordered and random arrangements and of changes to the lowest. Another learned potential also ranked the lowest, with short anneals. DFT relaxed up to 5 of each count, and a lower one may exist.", "reaction": "2 CH4(g) → CH3C* + 2.5 H2(g)", "how_to_read": "A further copy's energy is the mean for those added since the row before. Structures have z from the clean slab's highest atom, and leave out H. Distances between copies leave out H. Only the last listed copy vibrates, with everything else still, and it needn't be a typical one.", "clean_face_in_rev-vdW-DF2": {"sides_Å": [[11.89, 0.0], [-3.26, 11.46]], "repeats_of_its_smallest_cell": 6, "work_function_eV": 4.68, "highest_atoms_Å": "Si 5.89 2.70 -2.36; Si -0.05 2.70 -2.36; Si 8.77 6.52 -2.36; Si 2.82 6.52 -2.36; Si 5.70 10.34 -2.36; Si -0.24 10.34 -2.36; Ti 1.99 1.18 -1.77; Ti 7.94 1.18 -1.77; Ti 4.87 5.00 -1.77; Ti -1.08 5.00 -1.77; Ti 1.80 8.82 -1.77; Ti 7.74 8.82 -1.77; Ti 4.92 0.45 -1.00; Ti 10.87 0.45 -1.00; Ti 7.80 4.27 -1.00; Ti 1.86 4.27 -1.00; Ti 4.73 8.09 -1.00; Ti -1.21 8.09 -1.00; Si 3.81 2.75 -0.64; Si 9.75 2.75 -0.64; Si 6.68 6.57 -0.64; Si 0.74 6.57 -0.64; Si 3.61 10.39 -0.64; Si -2.33 10.39 -0.64; Si 6.14 2.61 0.00; Si 0.20 2.61 0.00; Si 9.02 6.43 0.00; Si 3.07 6.43 0.00; Si 5.95 10.25 0.00; Si 0.01 10.25 0.00"}, "layers": [{"copies": 1, "per_nm²": 0.7, "each_further_copy_eV": {"rev-vdW-DF2": 1.86, "r²SCAN+rVV10": 2.11, "optB88-vdW": 1.88, "RPBE": 2.6, "range": "0.74 eV, 35% of their mean size (0.25 eV without RPBE)", "signs": "agree"}, "in_rev-vdW-DF2": {"copies_by_their_bonds": {"C to 2 Si and 2 Ti": 1}, "bonds_to_the_slab_Å": {"C–Si": "1.89 to 1.92", "C–Ti": "2.23 to 2.42"}, "mean_bader_charge_e": -1.72, "work_function_eV": 4.53, "largest_move_of_a_slab_atom_Å": 0.28, "the_last_copy's_wavenumbers_cm-1": "89 120 210 288 352 612 961 981 1015 1349 1414 1421 2889 2940 2967", "structure_Å": "C 0.78 0.54 0.29; C 1.12 0.38 1.79"}}, {"copies": 4, "per_nm²": 2.9, "each_further_copy_eV": {"rev-vdW-DF2": 1.8, "r²SCAN+rVV10": 2.04, "optB88-vdW": 1.81, "RPBE": 2.57, "range": "0.77 eV, 37% of their mean size (0.24 eV without RPBE)", "signs": "agree"}, "mean_of_all_copies_eV": {"rev-vdW-DF2": 1.82, "r²SCAN+rVV10": 2.06, "optB88-vdW": 1.83, "RPBE": 2.58}, "in_rev-vdW-DF2": {"copies_by_their_bonds": {"C to 2 Si and 2 Ti": 4}, "bonds_to_the_slab_Å": {"C–Si": "1.87 to 1.91", "C–Ti": "2.24 to 2.47"}, "to_the_nearest_other_copy_Å": "4.72 to 4.73", "mean_bader_charge_e": -1.76, "work_function_eV": 4.22, "largest_move_of_a_slab_atom_Å": 0.44, "the_last_copy's_wavenumbers_cm-1": "111 126 210 284 353 629 957 981 1018 1344 1414 1423 2878 2933 2959", "structure_Å": "C 0.84 0.48 0.29; C 1.16 0.32 1.80; C 6.63 8.14 0.27; C 6.97 7.98 1.77; C 9.69 4.31 0.28; C 10.00 4.11 1.78; C 6.78 0.51 0.27; C 7.13 0.36 1.77"}}, {"copies": 6, "per_nm²": 4.4, "each_further_copy_eV": {"rev-vdW-DF2": 1.75, "r²SCAN+rVV10": 1.98, "optB88-vdW": 1.74, "RPBE": 2.53, "range": "0.79 eV, 39% of their mean size (0.24 eV without RPBE)", "signs": "agree"}, "mean_of_all_copies_eV": {"rev-vdW-DF2": 1.79, "r²SCAN+rVV10": 2.03, "optB88-vdW": 1.8, "RPBE": 2.56}, "in_rev-vdW-DF2": {"copies_by_their_bonds": {"C to 2 Si and 2 Ti": 6}, "bonds_to_the_slab_Å": {"C–Si": "1.87 to 1.88", "C–Ti": "2.27 to 2.48"}, "to_the_nearest_other_copy_Å": "4.78", "mean_bader_charge_e": -1.77, "work_function_eV": 4.08, "largest_move_of_a_slab_atom_Å": 0.44, "the_last_copy's_wavenumbers_cm-1": "110 132 215 291 349 655 952 981 1023 1342 1415 1423 2877 2931 2953", "structure_Å": "C 0.88 0.47 0.28; C 1.21 0.30 1.78; C 6.63 8.11 0.28; C 6.96 7.94 1.78; C 9.69 4.29 0.28; C 10.03 4.12 1.78; C 6.82 0.47 0.28; C 7.15 0.30 1.78; C 3.75 4.29 0.28; C 4.08 4.12 1.78; C 0.68 8.11 0.28; C 1.01 7.94 1.78"}}, {"copies": 8, "per_nm²": 5.9, "mean_of_all_copies_eV": {"rev-vdW-DF2": 1.94, "r²SCAN+rVV10": 2.16, "optB88-vdW": 1.91, "RPBE": 2.68}, "in_rev-vdW-DF2": {"copies_by_their_bonds": {"C to 2 Si and 1 Ti": 6, "C to 2 Si and 2 Ti": 2}, "bonds_to_the_slab_Å": {"C–Si": "1.82 to 1.91", "C–Ti": "2.14 to 2.40"}, "to_the_nearest_other_copy_Å": "2.99 to 4.46", "mean_bader_charge_e": -1.7, "work_function_eV": 3.95, "largest_move_of_a_slab_atom_Å": 1.01, "the_last_copy_is_bonded": "C to 2 Si and 2 Ti", "the_last_copy's_wavenumbers_cm-1": "112 162 202 299 334 643 983 986 1025 1341 1416 1422 2890 2942 2954", "structure_Å": "C -1.19 9.26 0.70; C -1.65 8.91 2.10; C 1.78 5.63 0.66; C 1.31 5.48 2.09; C 4.73 9.28 0.79; C 4.85 8.88 2.25; C 4.91 2.04 0.75; C 4.54 2.41 2.18; C 7.74 5.67 0.68; C 7.28 5.48 2.11; C 1.81 10.54 1.10; C 1.92 10.81 2.58; C 0.90 0.61 0.24; C 1.30 0.62 1.73; C 8.30 2.38 0.28; C 8.61 2.01 1.74"}}, {"copies": 10, "per_nm²": 7.3, "mean_of_all_copies_eV": {"rev-vdW-DF2": 1.99, "r²SCAN+rVV10": 2.19, "optB88-vdW": 1.97, "RPBE": 2.8}, "in_rev-vdW-DF2": {"copies_by_their_bonds": {"C to 2 Si and 1 Ti": 6, "C to 2 Si and 2 Ti": 4}, "bonds_to_the_slab_Å": {"C–Si": "1.79 to 1.99", "C–Ti": "2.21 to 2.51"}, "to_the_nearest_other_copy_Å": "3.03 to 3.32", "mean_bader_charge_e": -1.73, "work_function_eV": 3.85, "largest_move_of_a_slab_atom_Å": 0.83, "the_last_copy_is_bonded": "C to 2 Si and 2 Ti", "the_last_copy's_wavenumbers_cm-1": "131 220 223 276 345 692 992 999 1032 1343 1426 1428 2907 2966 2980", "structure_Å": "C 4.59 9.57 0.67; C 4.15 9.37 2.10; C -1.05 1.89 0.77; C -1.23 1.46 2.21; C -1.10 9.58 0.77; C -1.02 9.37 2.28; C 1.97 5.70 0.78; C 2.01 5.24 2.22; C 5.07 1.85 0.76; C 5.08 1.55 2.26; C 7.99 3.21 0.88; C 8.07 3.77 2.29; C 7.81 10.01 0.21; C 7.82 9.35 1.61; C -1.00 6.29 0.28; C -1.00 5.89 1.77; C 2.11 2.38 0.10; C 2.13 1.70 1.48; C 5.20 6.30 0.27; C 5.52 5.97 1.73"}}, {"copies": 12, "per_nm²": 8.8, "mean_of_all_copies_eV": {"rev-vdW-DF2": 2.11, "r²SCAN+rVV10": 2.27, "optB88-vdW": 2.08, "RPBE": 2.99}, "in_rev-vdW-DF2": {"copies_by_their_bonds": {"C to 2 Si and 1 Ti": 6, "C to 2 Si and 2 Ti": 6}, "bonds_to_the_slab_Å": {"C–Si": "1.78 to 1.87", "C–Ti": "2.20 to 2.46"}, "to_the_nearest_other_copy_Å": "2.97 to 3.00", "mean_bader_charge_e": -1.77, "work_function_eV": 3.77, "largest_move_of_a_slab_atom_Å": 0.3, "the_last_copy_is_bonded": "C to 2 Si and 2 Ti", "the_last_copy's_wavenumbers_cm-1": "152 280 305 356 377 778 986 993 1038 1346 1436 1443 2927 2985 3019", "structure_Å": "C 4.71 9.67 0.76; C 4.66 9.70 2.29; C 7.79 5.78 0.71; C 7.79 5.33 2.16; C -1.05 1.91 0.72; C -1.05 1.29 2.11; C -1.23 9.68 0.76; C -1.28 9.71 2.29; C 1.84 5.78 0.71; C 1.84 5.33 2.15; C 4.89 1.91 0.72; C 4.90 1.29 2.11; C 7.93 2.52 0.28; C 7.95 2.14 1.77; C 7.75 9.98 0.19; C 7.75 9.23 1.53; C -1.04 6.42 0.32; C -1.03 6.21 1.85; C 1.99 2.52 0.28; C 2.01 2.14 1.77; C 1.81 9.98 0.19; C 1.80 9.24 1.53; C 4.90 6.41 0.32; C 4.92 6.20 1.85"}}, {"copies": 13, "per_nm²": 9.5, "mean_of_all_copies_eV": {"rev-vdW-DF2": 2.2, "r²SCAN+rVV10": 2.39, "optB88-vdW": 2.17, "RPBE": 3.1}, "in_rev-vdW-DF2": {"copies_by_their_bonds": {"C to 2 Si and 1 Ti": 9, "C to 2 Si and 2 Ti": 3, "C to 2 Si": 1}, "bonds_to_the_slab_Å": {"C–Si": "1.78 to 1.96", "C–Ti": "2.09 to 2.36"}, "to_the_nearest_other_copy_Å": "2.94 to 3.06", "mean_bader_charge_e": -1.7, "work_function_eV": 3.69, "largest_move_of_a_slab_atom_Å": 0.84, "the_last_copy_is_bonded": "C to 2 Si and 1 Ti", "the_last_copy's_wavenumbers_cm-1": "223 309 332 398 407 560 991 1003 1087 1359 1425 1440 2906 2960 2996", "structure_Å": "C 4.87 2.11 0.84; C 4.92 2.34 2.35; C -0.93 6.14 0.00; C -0.87 5.43 1.35; C 1.92 6.59 0.84; C 1.74 6.92 2.29; C 5.03 6.56 0.52; C 5.16 6.42 2.04; C 1.56 0.60 0.23; C 1.85 0.48 1.73; C 10.92 2.06 0.78; C 10.82 1.98 2.31; C 1.77 10.59 1.05; C 1.81 10.81 2.54; C 7.89 5.67 0.72; C 7.85 5.13 2.13; C -1.11 9.21 0.71; C -1.27 8.71 2.14; C 4.68 9.58 0.78; C 4.61 9.45 2.29; C 7.98 2.41 0.08; C 7.97 1.66 1.42; C 7.80 10.06 0.23; C 7.75 9.70 1.74; C 2.01 3.45 0.90; C 2.17 3.86 2.34"}}, {"copies": 14, "per_nm²": 10.3, "mean_of_all_copies_eV": {"rev-vdW-DF2": 2.34, "r²SCAN+rVV10": 2.54, "optB88-vdW": 2.31, "RPBE": 3.26}, "in_rev-vdW-DF2": {"copies_by_their_bonds": {"C to 2 Si and 1 Ti": 6, "C to 2 Si and 2 Ti": 4, "C to 2 Si": 2, "C to 1 Si and 3 Ti": 1, "C to 1 Si; C to 2 Si and 3 Ti": 1}, "bonds_to_the_slab_Å": {"C–Si": "1.77 to 2.35", "C–Ti": "2.05 to 2.64"}, "to_the_nearest_other_copy_Å": "2.84 to 3.16", "mean_bader_charge_e": -1.71, "work_function_eV": 3.73, "largest_move_of_a_slab_atom_Å": 1.22, "the_last_copy_is_bonded": "C to 2 Si and 1 Ti", "the_last_copy's_wavenumbers_cm-1": "177 234 323 339 411 706 989 1030 1061 1360 1437 1453 2934 2985 3004", "structure_Å": "C 1.84 10.62 0.36; C 2.11 10.81 1.86; C 2.41 7.52 0.17; C 2.16 7.82 1.64; C 7.71 10.78 0.95; C 7.81 11.17 2.41; C -0.63 6.37 0.25; C -0.35 6.14 1.74; C 5.20 2.45 1.24; C 5.41 2.30 2.73; C -0.11 2.92 1.01; C -0.10 2.95 2.52; C 8.95 4.45 0.99; C 8.54 4.25 2.44; C 4.78 9.64 0.76; C 4.91 9.60 2.29; C 2.86 4.63 1.31; C 2.66 4.65 2.83; C 9.08 1.92 -0.32; C 8.64 1.49 1.11; C 5.30 6.34 0.33; C 5.69 5.94 1.76; C 8.33 7.48 0.23; C 8.10 7.85 1.69; C 2.74 1.84 -0.05; C 2.58 1.31 1.44; C -1.24 9.65 0.87; C -1.10 9.49 2.38"}}, {"copies": 15, "per_nm²": 11.0, "mean_of_all_copies_eV": {"rev-vdW-DF2": 2.48, "r²SCAN+rVV10": 2.69, "optB88-vdW": 2.46, "RPBE": 3.44}, "in_rev-vdW-DF2": {"copies_by_their_bonds": {"C to 2 Si and 1 Ti": 8, "C to 2 Si and 2 Ti": 5, "C to 3 Si and 2 Ti": 1, "C to 1 Si and 1 Ti": 1}, "bonds_to_the_slab_Å": {"C–Si": "1.80 to 2.13", "C–Ti": "2.03 to 2.62"}, "to_the_nearest_other_copy_Å": "2.73 to 3.05", "mean_bader_charge_e": -1.63, "work_function_eV": 3.59, "largest_move_of_a_slab_atom_Å": 1.41, "the_last_copy_is_bonded": "C to 2 Si and 1 Ti", "the_last_copy's_wavenumbers_cm-1": "278 322 378 421 451 614 989 996 1052 1350 1439 1455 2906 3012 3068", "structure_Å": "C 4.81 2.25 0.71; C 4.51 2.36 2.21; C 2.53 7.80 0.04; C 2.49 8.09 1.54; C -0.83 10.13 0.83; C -0.87 10.30 2.35; C 8.66 -0.01 0.35; C 8.65 -0.12 1.92; C 5.38 8.59 0.95; C 5.46 8.30 2.42; C 7.84 2.79 1.40; C 7.73 3.02 2.90; C 1.82 2.46 -0.11; C 1.97 1.69 1.16; C -0.65 7.09 0.97; C -0.64 7.29 2.47; C 10.92 1.60 0.81; C 11.20 1.41 2.32; C 5.23 5.87 0.00; C 5.23 5.24 1.39; C 8.17 9.82 0.06; C 8.37 9.19 1.44; C 2.01 5.22 0.79; C 1.95 5.01 2.29; C 8.12 6.04 0.86; C 8.02 6.07 2.39; C 10.26 4.23 0.20; C 10.59 4.25 1.72; C 2.26 10.83 0.82; C 2.39 11.14 2.30"}}], "denser_layers": "With 16 copies DFT's relaxations left no such layer: two copies came within bonding distance (5 starts). So the last row is where the search ended, and a real layer may saturate before or after it.", "unevenness": "In rev-vdW-DF2 these counts lie above patches of a thinner and a denser layer: 8 (0.20 eV a cell). Either the copies gather into islands, or the denser layer rebuilds the face, or the cell or the search missed a lower arrangement.", "lower_structures": ["In rev-vdW-DF2, with 14 in the cell, a start in which two copies came within bonding distance ended 1.04 eV a cell lower, so that layer is at best metastable."], "whether_the_methods_agree_on_further_copies": {"margin_eV": 0.05, "on_each_member's_sign": {"agree": 3, "disagree": 0}, "on_each_pair's_order": {"agree": 1, "disagree": 0, "too_close_to_tell": 2}}, "doubts": ["Some of these results are doubtful; see the notes after them."], "notes_on_the_results": {"doubts": ["With 8, 10, 13, 14, 15 in the cell, atoms of the slab move by up to 1.4 Å, which the listed structures don't show. So those energies include a lifting of atoms or a rebuilding of the face, which wasn't searched for itself. They can lie several eV a cell above the lowest, so no further copy's energy is listed between such a row and the next."]}, "run_times": ["a search for a fragment's layers with the learned potential PET-MAD (162 atoms): 5,859 s on 16 vCPUs (AMD EPYC).", "anneals by molecular dynamics, and relaxations with a learned potential, and not DFT, 10 runs (77 to 152 atoms): 108 to 136 s each on one shared H100.", "relaxations with a learned potential, and not DFT, 10 runs (77 to 152 atoms): 1 to 4 s each on one shared H100.", "rev-vdW-DF2 relaxation of a slab in our DFT code, 44 runs (72 to 152 atoms): 25 to 701 s each on 16 vCPUs (AMD EPYC).", "rev-vdW-DF2 single point on a slab in our DFT code, with a search for lower electronic states, 11 runs (72 to 147 atoms): 15 to 406 s each on 16 vCPUs (AMD EPYC).", "r²SCAN+rVV10 single point on a slab in our DFT code, with a search for lower electronic states, 10 runs (72 to 147 atoms): 68 to 185 s each on 16 vCPUs (AMD EPYC).", "optB88-vdW single point on a slab in our DFT code, with a search for lower electronic states, 10 runs (72 to 147 atoms): 23 to 128 s each on 16 vCPUs (AMD EPYC, Intel Xeon).", "RPBE single point on a slab in our DFT code, with a search for lower electronic states, 10 runs (72 to 147 atoms): 31 to 49 s each on 16 vCPUs (AMD EPYC).", "rev-vdW-DF2 force constants of an adsorbate by finite differences in our DFT code, 9 runs (77 to 147 atoms): 395 to 614 s each on 16 vCPUs (AMD EPYC)."]}